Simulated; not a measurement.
{"formula": "RhIrIn2", "space_group": "P4/mmm", "property": "Bader charges", "method": {"name": "r²SCAN, with Bader's analysis of the density", "program": "our DFT code", "known_error": "In our tests on over 100 crystals, our DFT code's and VASP's mean charges of an element differed by 0.01 e in the median, and by about 0.3 e at most, in perchlorates, where our DFT code's match a calculation with all the electrons."}, "notes": ["A Bader charge is not an oxidation state: in a salt it's usually smaller, and in an alloy it also counts how the atoms share the space.", "Our own script averages the atoms' charges, and gives any maximum of the density on a bond between two like atoms of a non-metal or metalloid to those atoms.", "Electrons between the atoms, as in an electride, count as an atom's unless the density has a maximum there.", "The values leave out spin–orbit coupling."], "structure": {"cell": {"a": 4.588, "c": 3.156}, "sites": [["Rh", "1a", 0, 0, 0], ["Ir", "1c", 0.5, 0.5, 0], ["In", "2e", 0, 0.5, 0.5]], "relaxed_in": "r²SCAN", "starting_structure": "a calculated one from the Alexandria database"}, "values": {"mean_charges_e": {"Rh": -0.64, "Ir": -0.98, "In": 0.81}, "mean_basin_volumes_Å3": {"Rh": 17.8, "Ir": 20.2, "In": 14.2}}, "ground_state": {"method": "r²SCAN", "program": "our DFT code", "energy_above_hull_meV_per_atom": 52, "magnetic_order": "none"}, "repeats": [{"of": "Bader's analysis", "report": ["The program critic2 divided VASP's r²SCAN density of our DFT code's structure among the atoms by Bader's method.", "Bader charges, in e, as each element's mean: Rh −0.63, Ir −0.98 and In +0.81."]}], "run_times": {"this_property": ["Our DFT code, r²SCAN single point with Bader charges (4 atoms, 3,000 k-points): 24 s on 4 vCPUs (Intel Xeon)."]}}